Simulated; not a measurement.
{"fragment": "Ni(tmeda)", "formula": "NiC6H16N2", "abbreviations": {"tmeda": "tetramethylethylenediamine, C6H16N2"}, "face": "NiSi(111)", "about": "Part of a network of reactions for the thermal atomic layer deposition of NiSi on itself. The slab was cut from the crystal at rev-vdW-DF2's lattice (a = 5.156, b = 3.364, c = 5.600 Å), and is 8.2 Å thick, with its lowest 57% of atoms held and Ni and Si outermost. In rev-vdW-DF2 it had the lowest surface energy, by only 1 to 3%, of 39 endings of 9 low-index faces that aren't polar, each in its smallest cell, at chemical potentials midway between those of the film's equilibria with its two neighbouring solids. In rev-vdW-DF2's tests of this slab with Cl, CO and an adatom, a finer k-mesh than the energies' moved an energy of adsorption by up to 0.01 eV (0.8%), a wider cell (where the site was the same) by 0.009 eV (0.7%), and more held layers by 0.03 eV (2.3%), where the percentages are of those energies' mean size.", "method": "Plane-wave PAW DFT. rev-vdW-DF2 made the structures and vibrations, from starts that learned potentials proposed, and r²SCAN+rVV10, optB88-vdW and RPBE are single points on those structures. optB88-vdW is close kin to rev-vdW-DF2, so their agreement shows little, and RPBE has no dispersion, so it binds large fragments too weakly. A star marks what is adsorbed. Each fragment is alone in its cell on a clean face, where a film that grows is crowded and rough. Energies are electronic, with no zero-point energy unless they say so. The slab is Ni42Si48, with its lowest 51 atoms held, in a cell of 1.16 nm² by 25 Å, with a dipole correction. Its k-mesh is 2×2 shifted for structures and 3×3 shifted for energies, which are extrapolated from a Gaussian smearing of 0.2 eV. Each energy had a search for lower electronic states. rev-vdW-DF2's also tested for a magnet, and the other methods have spin only where it found one. Free molecules and solids were relaxed in rev-vdW-DF2 too, in cells and meshes of their own, and each method has one cutoff for them and the slab. Atoms count as bonded within 1.22 times the sum of their covalent radii plus 0.1 Å, and hollows of different stacking aren't told apart. Wavenumbers are with the slab held still, so by the reduced mass the stretch of a bond to one of its atoms is too low, by up to about half where that atom is much the lighter.", "search": "The learned potential PET-MAD relaxed 112 starts, which were made by docking it at random sites. It then tried 96 changes to the lowest. Another learned potential relaxed 144 more starts. DFT relaxed 3 of the proposed structures.", "known_errors": ["Against 9 binding energies of H, O and small molecules on Ru, Rh and Ir, derived from measurements, the mean absolute error was 0.33 eV (29% of the mean size) in rev-vdW-DF2, 0.49 (43%) in r²SCAN+rVV10, 0.33 (29%) in optB88-vdW and 0.29 (25%) in RPBE. In rev-vdW-DF2, all of them were too strong. RPBE's error is mostly that of NH₃ and two alkanes, which it binds too weakly or not at all. In rev-vdW-DF2, 7 differences between them of over 0.2 eV (0.61 on average) were 25% off, and 100% had the right sign. So rev-vdW-DF2 missed our pass mark (0.2 eV and 25%, with differences under 50% off and 85% right in sign). Trends between faces are barely tested. No measured case had a halogen, a precursor or a large ligand, or was on Mo or a compound.", "In all 26 whole reactions that were checked against tabulated enthalpies (of metal halides, carbonyls and RuO₄), all four methods put the way from the gaseous precursor to the film too far uphill, by a mean 1.6 to 1.9 eV a molecule (47% to 57% of the mean size). Their spread doesn't show this error, and how it's shared among the steps is unknown.", "A random 75 early fragments were searched again, about three times as hard and from another seed. In rev-vdW-DF2 that found a state over 0.1 eV lower (3% of a mean formation energy) in 6 of them, by at most 0.8 eV. The larger ones among them had had about 50 to 65 starts on PET-MAD, where later ones have 112."], "formation_energy_eV": {"reaction": "Ni(solid) + 6 CH4(g) + 2 NH3(g) → Ni(tmeda)* + 7 H2(g)", "rev-vdW-DF2": 3.07, "r²SCAN+rVV10": 3.46, "optB88-vdW": 3.0, "RPBE": 6.15, "range": "3.15 eV, 80% of their mean size (0.46 eV without RPBE)", "signs": "agree"}, "in_rev-vdW-DF2": {"bonded": "Ni to 2 Ni and 3 Si; N to 1 Si", "bonds_to_the_slab_Å": {"Ni1–Si(s)": [2.26, 2.27, 2.28], "Ni1–Ni(s)": [2.51, 2.75], "N6–Si(s)": [2.14]}, "own_bonds_Å": {"C2–N6": 1.49, "N6–C7": 1.49, "N6–C11": 1.51, "C11–C14": 1.53, "Ni1–N17": 2.06, "C14–N17": 1.49, "N17–C18": 1.48, "N17–C22": 1.48}, "bader_charge_e": -0.09, "bader_charges_e": {"Ni1": -0.14, "C2": 0.27, "N6": -1.06, "C7": 0.27, "C11": 0.26, "C14": 0.28, "N17": -0.91, "C18": 0.29, "C22": 0.29}, "work_function_eV": {"clean": 4.92, "with_it": 3.01}, "d_band_centre_of_the_bonded_atoms_when_clean_eV": -2.1, "largest_move_of_a_slab_atom_Å": 0.13, "wavenumbers_cm-1": "68 79 94 131 146 160 172 186 216 220 228 257 270 284 295 312 325 333 345 440 452 456 482 510 770 795 849 947 963 997 1008 1038 1052 1081 1089 1122 1140 1165 1171 1211 1220 1273 1300 1335 1376 1385 1394 1409 1410 1417 1419 1424 1428 1433 1438 1441 1443 1452 1458 2863 2871 2878 2907 2910 2916 2919 2958 2989 2998 3003 3009 3028 3029 3033 3045", "poses_and_their_eV_above_it_on_the_structures_mesh": [["Ni to 2 Ni and 3 Si; N to 1 Si", 0.0], ["Ni to 2 Ni and 3 Si; N to 1 Si", 0.04], ["Ni to 1 Ni and 3 Si; N to 1 Si", 0.51]], "structure_Å": "Ni1 0.00 0.00 0.56; C2 -4.41 1.75 2.68; H3 -4.37 1.76 3.78; H4 -4.40 0.71 2.31; H5 -5.35 2.22 2.35; N6 -3.27 2.51 2.11; C7 -3.45 3.94 2.50; H8 -2.59 4.52 2.16; H9 -3.55 4.01 3.60; H10 -4.36 4.33 2.01; C11 -1.95 2.06 2.67; H12 -1.18 2.47 2.00; H13 -1.83 2.56 3.65; C14 -1.79 0.55 2.84; H15 -2.45 0.01 2.14; H16 -2.08 0.26 3.87; N17 -0.41 0.04 2.58; C18 0.61 0.84 3.29; H19 0.68 1.85 2.86; H20 1.59 0.36 3.15; H21 0.38 0.90 4.37; C22 -0.36 -1.35 3.10; H23 0.61 -1.79 2.84; H24 -1.16 -1.95 2.63; H25 -0.50 -1.35 4.20; Ni(s) 1.21 0.95 -1.42; Si(s) -0.81 1.79 -0.60; Si(s) -1.17 -1.74 -0.27; Ni(s) -2.60 0.15 -0.32; Si(s) 2.10 -0.75 0.10; Si(s) -3.15 2.40 -0.01"}, "run_times": ["a search for a fragment's poses with the learned potential PET-MAD (115 atoms): 997 s on 16 vCPUs (AMD EPYC).", "relaxations with a learned potential, and not DFT (115 atoms): 39 s on one shared H100.", "rev-vdW-DF2 relaxation of a slab, 4 runs (90 to 115 atoms): 40 to 303 s each on 16 vCPUs (AMD EPYC).", "rev-vdW-DF2 single point on a slab, with a search for lower electronic states, 3 runs (90 to 115 atoms): 27 to 365 s each on 16 vCPUs (AMD EPYC).", "r²SCAN+rVV10 single point on a slab, with a search for lower electronic states, 2 runs (90 to 115 atoms): 126 to 271 s each on 16 vCPUs (AMD EPYC).", "optB88-vdW single point on a slab, with a search for lower electronic states, 2 runs (90 to 115 atoms): 44 to 77 s each on 16 vCPUs (AMD EPYC).", "RPBE single point on a slab, with a search for lower electronic states, 2 runs (90 to 115 atoms): 29 to 59 s each on 16 vCPUs (AMD EPYC).", "rev-vdW-DF2 force constants of an adsorbate by finite differences in the DFT code, 5 runs (115 atoms): 559 to 732 s each on 16 vCPUs (AMD EPYC)."]}